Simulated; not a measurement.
{"formula": "TaVWMo", "space_group": "F-43m", "property": "optical response and colour of a metal", "method": {"name": "r²SCAN", "program": "dft", "known_error": "In our tests on 21 metals, its reflectance near 633 nm missed the measured one by 4 percentage points in the median, but by 19 to 28 in copper, TiN and AuAl₂, and in an earlier test by 38 in VN."}, "notes": ["The spectrum is that of independent particles, without local fields or spin–orbit coupling. The free electrons' damping isn't calculated, but taken as 0.1 eV. The transitions between bands are smeared by 0.1 eV, and their lifetimes, which would smooth peaks and dips, are left out.", "A reflectance is a flat surface's at normal incidence, and the colour is that of its mirror reflection in daylight. They and ε are means over polarisations. The film is free-standing and has that mean ε, and the sunlight is AM1.5G. The sphere is far smaller than the wavelength, and a value for a range is a mean over photon energy.", "The lowest plasmon is taken as the first energy at which ε₁ rises through zero with an ε₂ under 2, or under 5 if that zero is sharp. The strongest peak of energy loss can lie far higher. Over 8 eV ε₁ often grazes zero, so the plasmon can be many eV wide, and another zero could have counted. Its energy hasn't been tested against measurement."], "structure": {"cell": {"a": 6.294}, "sites": [["Ta", "4a", 0, 0, 0], ["V", "4c", 0.25, 0.25, 0.25], ["W", "4b", 0.5, 0.5, 0.5], ["Mo", "4d", 0.75, 0.75, 0.75]], "relaxed_in": "r²SCAN", "starting_structure": "a calculated one from the Alexandria database"}, "values": {"unscreened_plasma_energy_of_free_electrons_eV": 7.38, "lowest_plasmon_eV": 15.26, "interband_onset_eV": null, "reflectance_percent": {"450 nm": 55, "550 nm": 56, "633 nm": 54, "650 nm": 54}, "permittivity_at_633_nm": {"ε1": 2.4, "ε2": 22}, "interband_ε2": {"0.5 eV": 59, "0.75 eV": 27, "1 eV": 24, "1.25 eV": 27, "1.5 eV": 24, "2 eV": 22, "3 eV": 22, "5 eV": 15}, "colour_CIELAB": {"L*": 79, "a*": -2, "b*": 0, "C*": 2}, "sunlight_absorbed_by_an_opaque_piece_percent": 35, "daylight_through_a_10_nm_film_percent": 18, "absorption_of_a_small_sphere_in_water_um2_per_um3": {"400 to 700 nm": 11, "700 to 1350 nm": 4.8}, "mean_interband_ε2_from_800_to_2500_nm": 29}, "ground_state": {"method": "r²SCAN", "program": "dft", "energy_above_hull_meV_per_atom": 67, "magnetic_order": "none"}, "notes_on_the_results": {"notes": ["The mean ε₁ first rises through zero at 1.84 eV, but with an ε₂ of 22 that is too damped to count as a plasmon. The lowest zero that is sharp, or has little loss, is the plasmon at 15.26 eV.", "The mean ε₂ of the transitions between bands is already over 1 at 0.3 eV, the lowest energy that is looked at, so no onset is given. A clear window, in which it stays under 1 just above the plasmon, is looked for only where the plasmon lies under 5 eV.", "The absorption of a small sphere of it in water has no strong, clear peak between 0.5 and 5 eV, but rises to 35 μm² per μm³ by 5 eV. The sphere's plasmon needs ε₁ near −3.5 and a small ε₂."]}, "run_times": {"this_property": ["r²SCAN single point with independent-particle optics (4 atoms, 1,024 k-points, 68 bands, k·p interpolation between the k-points): 23 s on 4 vCPUs (AMD EPYC)."]}}